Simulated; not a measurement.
{"formula": "ZrMn6GaGe5", "space_group": "P-6m2", "property": "altermagnetism and spin splitting", "method": {"name": "r²SCAN", "program": "dft", "known_error": "Its classing of a given order agreed with a second analysis for all 137 antiferromagnets in our tests, so it is as sure as the calculated order and structure."}, "notes": ["The remaining notes are on the crystal's structure and ground state.", "r²SCAN can give a metal moments that are too large, or that the real one lacks, and can choose the wrong order."], "values": {"is_altermagnet": false, "largest_spin_moment_within_a_sphere_μB": 2.46, "best_other_order_less_best_altermagnet_meV_per_magnetic_atom": -74}, "structure": {"cell": {"a": 5.114, "c": 8.154}, "sites": [["Zr", "1a", 0, 0, 0], ["Mn", "6n", 0.5002, 0.4998, 0.2515], ["Ga", "1c", "1/3", "2/3", 0], ["Ge", "1d", "1/3", "2/3", 0.5], ["Ge", "1e", "2/3", "1/3", 0], ["Ge", "1f", "2/3", "1/3", 0.5], ["Ge", "2g", 0, 0, 0.3384]], "relaxed_in": "r²SCAN", "starting_structure": "a calculated one, made by putting other elements into a structure from the Materials Project or the Crystallography Open Database and relaxing it with the learned potential PET-OMat"}, "ground_state": {"method": "r²SCAN", "program": "dft", "energy_above_hull_meV_per_atom": 27, "magnetic_order": "antiferromagnetic"}, "notes_on_the_results": {"notes": ["In the calculated order, spins are parallel out to 4.05 Å, and opposed in all of the Mn–Mn pairs at 4.10 Å and in none at 4.43 Å. The real crystal's pattern can be another.", "It isn't an altermagnet, since a translation takes one spin's atoms to the other's, which makes the two spins' bands the same at every k-point. Of the orders that were searched, the best altermagnet lies 74 meV per Mn higher. That compares the best order of each sort on the structure and k-points of the search's rougher runs, and so leaves out what each gains by relaxing.", "The remaining notes are on the crystal's structure and ground state.", "Another structure of this formula, one built by analogy with a form of ScMn₆GaGe₅, in space group P-6m2 too but with its atoms arranged differently, lies 15 meV per atom below the crystal."]}}